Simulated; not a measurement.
{"material": "Hf0.5Zr0.5O2 with Mg on 3.12% of the cation sites and Ta on 6.25% of the cation sites, stress-free", "wanted": "its permittivity, stiffness and piezoelectric constants", "series": ["Fluorite oxides with 1 Mg on cation sites and 2 Ta on cation sites, in a cell of 32 formula units, stress-free: the host changes", "Hf0.5Zr0.5O2 with 1 X on cation sites and 2 Ta on cation sites, in a cell of 32 formula units, stress-free: the element X changes", "Hf0.5Zr0.5O2 with n Mg on cation sites and 2n Ta on cation sites, in a cell of 32 formula units, stress-free: the number n changes"], "method": "Plane-wave PAW DFT in our DFT code, at 0 K, in a neutral periodic cell of 32 formula units, Zr15Hf14Ta2MgO64, with a smooth cutoff centred at 570 eV (510 in HSE06). Structures were searched with the learned potential PET-MAD, and relaxed on the forces of r²SCAN+rVV10. The cations are in one fixed quasi-random arrangement. The search for the tetragonal phase leans against forms in which Hf and Zr lose their eighth bond, so such a form can lie lower. The cell's edges are relaxed and its angles held, but for the monoclinic one. Values in r²SCAN, PBEsol, LDA and HSE06 are each relaxed again in that functional, on its own lattice. Gaps are between the last filled and the first empty level on four k-points that include Γ, after a search for lower electronic states. Optical permittivities and Born charges are by perturbation theory, on k-points that our DFT code refines. The ions' harmonic response, the stiffness and the Berry phases are by finite differences on the k-point (¼, ¼, ¼), and in HSE06 on those four points.", "definitions": "Permittivities are relative and at fixed strain, stiffnesses are at fixed field, and piezoelectric constants are the proper ones. All are those of one domain, with no part from moving walls, hopping defects or a change of phase. Axes 1, 2 and 3 are x, y and z, which lie along or near each cell's a, b and c. In the polar phase a is the long axis, and c points along the polarisation as counted from the fluorite structure. The tetragonal phase has a cell like the fluorite's, and its fourfold axis is that of its largest shift, which is usually a. d33f is along c, with the plane across it clamped. A mean is a third of the trace. The effective polar frequency is that at which one vibration with all the Born charges' strength would give the ions' part of the permittivity. The shifts are means along axis 3, for a field or a strain along it, and linearity is tested only there. Coordinations are Hoppe's effective ones.", "known_errors": ["Mean errors of r²SCAN+rVV10 against measurements at room temperature, with marks that were set beforehand: monoclinic and polar fluorites' static permittivity, 17% on 4 values (mark 25%); bulk yttria-stabilised zirconia's static permittivity, 21% on 4 values (mark 20%) and 44% on 1 change with doping, which misses; doped tetragonal and cubic films' static permittivity, 41% on 6 values (mark 25%), which misses; yttria-stabilised zirconia's optical permittivity, 9% on 1 value (mark 10%).", "For HfO2 and its alloys alone, the sizes were off by these amounts: static permittivity −31 to +145% (8 values).", "For ZrO2 and its alloys alone, the sizes were off by these amounts: static permittivity −11 to +27% (6 values); optical permittivity +9% (1 value).", "Laboratories differ by up to about half on these permittivities. Stiffnesses, piezoelectric constants, strained films and uncompensated vacancies weren't checked against measurements.", "Against denser k-meshes, in one or two doped cells, the semilocal permittivities, stiffnesses and e33 moved by 0.2% at most, and the shears' e by under 2%, but the one k-point splits tetragonal HfO2's two equal principal values by up to 6%.", "In 16 polar cells VASP, along our DFT code's patterns of shifts, differed on average by 2.9% in the ions' part of ε33, 3.7% in e33 and 0.6% in C33.", "In 3 doped hafnias, the standard deviation between two or three quasi-random arrangements was 0 to 2% in the monoclinic phase's mean static permittivity, 1 to 5% in the polar one's, 18 to 39% in the tetragonal one's and 7 to 43% in e33.", "In 5 doped zirconias, the standard deviation between two or three quasi-random arrangements was 0 to 1% in the monoclinic phase's mean static permittivity, 1 to 10% in the polar one's, 2 to 7% in the tetragonal one's and 3 to 32% in e33."], "doubts": ["Some of these results are doubtful; see the notes after them."], "phases": {"polar orthorhombic (Pca2₁)": {"mean_static_permittivity": {"r²SCAN+rVV10": 23.3, "r²SCAN": 24.2, "PBEsol": 24.7, "LDA": 23.1, "HSE06": 23.2}, "static_permittivity_11_22_33": {"r²SCAN+rVV10": [20.4, 25.3, 24.3], "r²SCAN": [20.9, 26.4, 25.3], "PBEsol": [21.6, 27.3, 25.1], "LDA": [20.5, 25.5, 23.5], "HSE06": [20.0, 25.3, 24.4]}, "mean_optical_permittivity": {"r²SCAN+rVV10": 4.92, "r²SCAN": 4.89, "PBEsol": 5.35, "LDA": 5.35, "HSE06": 4.56}, "e33_C_per_m2": {"r²SCAN+rVV10": -1.53, "r²SCAN": -1.41, "PBEsol": -1.44, "LDA": -1.61, "HSE06": -1.39}, "e31_C_per_m2": {"r²SCAN+rVV10": -1.77, "r²SCAN": -2.1, "PBEsol": -1.68, "LDA": -1.33, "HSE06": -2.16}, "e32_C_per_m2": {"r²SCAN+rVV10": -1.67, "r²SCAN": -1.69, "PBEsol": -1.59, "LDA": -1.53, "HSE06": -1.63}, "e15_C_per_m2": {"r²SCAN+rVV10": -0.26, "r²SCAN": -0.33, "PBEsol": -0.25, "LDA": -0.18, "HSE06": -0.35}, "e24_C_per_m2": {"r²SCAN+rVV10": 0.7, "r²SCAN": 0.69, "PBEsol": 0.74, "LDA": 0.75, "HSE06": 0.6}, "d33_pm_per_V": {"r²SCAN+rVV10": -2.3, "r²SCAN": -1.7, "PBEsol": -2.2, "LDA": -3.0, "HSE06": -1.7}, "d31_pm_per_V": {"r²SCAN+rVV10": -3.1, "r²SCAN": -4.7, "PBEsol": -3.0, "LDA": -1.5, "HSE06": -5.1}, "d32_pm_per_V": {"r²SCAN+rVV10": -2.3, "r²SCAN": -2.2, "PBEsol": -2.3, "LDA": -2.2, "HSE06": -1.9}, "d15_pm_per_V": {"r²SCAN+rVV10": -2.9, "r²SCAN": -3.9, "PBEsol": -3.0, "LDA": -1.9, "HSE06": -4.2}, "d24_pm_per_V": {"r²SCAN+rVV10": 7.7, "r²SCAN": 7.8, "PBEsol": 8.8, "LDA": 8.4, "HSE06": 6.5}, "d33f_pm_per_V": {"r²SCAN+rVV10": -3.97, "r²SCAN": -3.62, "PBEsol": -3.89, "LDA": -4.21, "HSE06": -3.48}, "C11_C22_C33_GPa": {"r²SCAN+rVV10": [380, 397, 386], "r²SCAN": [353, 395, 389], "PBEsol": [367, 381, 371], "LDA": [406, 400, 383], "HSE06": [347, 406, 399]}, "C23_C13_C12_GPa": {"r²SCAN+rVV10": [127, 109, 146], "r²SCAN": [126, 99, 134], "PBEsol": [125, 109, 143], "LDA": [133, 126, 164], "HSE06": [128, 95, 131]}, "C44_C55_C66_GPa": {"r²SCAN+rVV10": [91, 91, 129], "r²SCAN": [89, 84, 123], "PBEsol": [84, 85, 122], "LDA": [89, 94, 132], "HSE06": [92, 83, 123]}, "Hill_bulk_and_shear_moduli_GPa": {"r²SCAN+rVV10": [214, 112], "r²SCAN": [205, 109], "PBEsol": [208, 106], "LDA": [226, 112], "HSE06": [206, 110]}, "gap_eV": {"r²SCAN+rVV10": 4.16, "r²SCAN": 4.17, "PBEsol": 3.66, "LDA": 3.64, "HSE06": 5.34}, "lattice_constants_A": {"r²SCAN+rVV10": [5.242, 5.024, 5.053], "r²SCAN": [5.26, 5.035, 5.069], "PBEsol": [5.235, 5.02, 5.047], "LDA": [5.189, 4.982, 5.005], "HSE06": [5.25, 5.03, 5.063]}, "what_explains_them_in_r²SCAN+rVV10": {"volume_per_cation_site_A3": 33.28, "density_g_per_cm3": 8.23, "by_element": {"Ta": {"coordination": 6.6, "bond_A": 2.045, "bader_charge_e": 3.04, "mean_born_charge_e": 6.23, "shift_against_O_pm_per_MV_per_cm": 0.69, "shift_against_O_pm_per_percent_of_strain": -0.94}, "Hf": {"coordination": 6.8, "bond_A": 2.13, "bader_charge_e": 2.73, "mean_born_charge_e": 5.25, "shift_against_O_pm_per_MV_per_cm": 0.73, "shift_against_O_pm_per_percent_of_strain": -1.07}, "Zr": {"coordination": 6.7, "bond_A": 2.142, "bader_charge_e": 2.69, "mean_born_charge_e": 5.34, "shift_against_O_pm_per_MV_per_cm": 0.83, "shift_against_O_pm_per_percent_of_strain": -1.15}, "Mg": {"coordination": 6.3, "bond_A": 2.16, "bader_charge_e": 1.78, "mean_born_charge_e": 2.41, "shift_against_O_pm_per_MV_per_cm": 0.89, "shift_against_O_pm_per_percent_of_strain": -1.43}, "O": {"coordination": 3.4, "bond_A": 2.129, "bader_charge_e": -1.35, "mean_born_charge_e": -2.63}}, "largest_shear_stress_that_the_held_shape_leaves_GPa": 0.5, "anions'_mean_polar_shift_A": 0.283, "effective_polar_frequency_per_cm": 308, "ions'_part_of_the_permittivity_33": {"linear": 19.5, "between fields of ±1 MV/cm": 19.5}, "with_the_ions_clamped": {"e33_C_per_m2": 0.63, "C33_GPa": 441}, "ions'_part_of_e33_C_per_m2": {"linear": -2.16, "between strains of ±0.5%": -2.17}}}, "tetragonal (P4₂/nmc)": {"mean_static_permittivity": {"r²SCAN+rVV10": 45.6, "r²SCAN": 73.9, "PBEsol": 40.0, "LDA": 56.4, "HSE06": 39.3}, "static_permittivity's_principal_values": {"r²SCAN+rVV10": [18.9, 47.8, 70.1], "r²SCAN": [19.0, 74.6, 128.1], "PBEsol": [20.8, 43.6, 55.7], "LDA": [20.1, 65.8, 83.4], "HSE06": [19.0, 45.9, 53.0]}, "mean_optical_permittivity": {"r²SCAN+rVV10": 4.92, "r²SCAN": 4.89, "PBEsol": 5.36, "LDA": 5.41, "HSE06": 4.57}, "Hill_bulk_and_shear_moduli_GPa": {"r²SCAN+rVV10": [172, 50]}, "gap_eV": {"r²SCAN+rVV10": 4.39, "r²SCAN": 4.44, "PBEsol": 3.82, "LDA": 3.9, "HSE06": 5.51}, "lattice_constants_A": {"r²SCAN+rVV10": [5.194, 5.059, 5.056], "r²SCAN": [5.222, 5.071, 5.067], "PBEsol": [5.175, 5.062, 5.063], "LDA": [5.105, 5.011, 5.009], "HSE06": [5.202, 5.068, 5.07]}, "share_of_Hf_and_Zr_with_eight_bonds_of_those_that_vacancies_allow": {"r²SCAN+rVV10": 0.66, "r²SCAN": 0.83, "PBEsol": 0.55, "LDA": 1.0, "HSE06": 0.59}, "what_explains_them_in_r²SCAN+rVV10": {"volume_per_cation_site_A3": 33.21, "density_g_per_cm3": 8.246, "by_element": {"Ta": {"coordination": 5.6, "bond_A": 1.99, "bader_charge_e": 3.03, "mean_born_charge_e": 6.3, "shift_against_O_pm_per_MV_per_cm": 2.09}, "Hf": {"coordination": 6.6, "bond_A": 2.13, "bader_charge_e": 2.74, "mean_born_charge_e": 5.29, "shift_against_O_pm_per_MV_per_cm": 2.36}, "Zr": {"coordination": 6.6, "bond_A": 2.145, "bader_charge_e": 2.7, "mean_born_charge_e": 5.37, "shift_against_O_pm_per_MV_per_cm": 2.09}, "Mg": {"coordination": 5.1, "bond_A": 2.092, "bader_charge_e": 1.77, "mean_born_charge_e": 2.31, "shift_against_O_pm_per_MV_per_cm": 1.99}, "O": {"coordination": 3.2, "bond_A": 2.126, "bader_charge_e": -1.35, "mean_born_charge_e": -2.65}}, "largest_shear_stress_that_the_held_shape_leaves_GPa": 0.7, "anions'_mean_tetragonal_shift_along_a_b_c_A": [0.29, 0.04, 0.02], "effective_polar_frequency_per_cm": 207, "ions'_part_of_the_permittivity_33": {"linear": 52.3, "between fields of ±1 MV/cm": 53.7}}}, "monoclinic (P2₁/c)": {"mean_static_permittivity": {"r²SCAN+rVV10": 19.0, "r²SCAN": 19.3, "PBEsol": 19.9, "LDA": 18.9, "HSE06": 18.6}, "static_permittivity's_principal_values": {"r²SCAN+rVV10": [15.4, 19.8, 21.6], "r²SCAN": [15.8, 20.1, 22.0], "PBEsol": [16.2, 20.6, 22.7], "LDA": [15.4, 19.6, 21.6], "HSE06": [15.6, 19.2, 21.0]}, "mean_optical_permittivity": {"r²SCAN+rVV10": 4.76, "r²SCAN": 4.72, "PBEsol": 5.15, "LDA": 5.17, "HSE06": 4.4}, "Hill_bulk_and_shear_moduli_GPa": {"r²SCAN+rVV10": [177, 96]}, "gap_eV": {"r²SCAN+rVV10": 4.07, "r²SCAN": 4.05, "PBEsol": 3.53, "LDA": 3.53, "HSE06": 5.18}, "lattice_constants_A": {"r²SCAN+rVV10": [5.267, 5.094, 5.193], "r²SCAN": [5.305, 5.119, 5.188], "PBEsol": [5.275, 5.098, 5.18], "LDA": [5.219, 5.053, 5.148], "HSE06": [5.305, 5.123, 5.171]}, "what_explains_them_in_r²SCAN+rVV10": {"angles_deg": [90.0, 90.0, 99.2], "volume_per_cation_site_A3": 34.39, "density_g_per_cm3": 7.964, "by_element": {"Ta": {"coordination": 6.7, "bond_A": 2.046, "bader_charge_e": 3.04, "mean_born_charge_e": 6.22, "shift_against_O_pm_per_MV_per_cm": 0.57}, "Hf": {"coordination": 6.7, "bond_A": 2.126, "bader_charge_e": 2.72, "mean_born_charge_e": 5.19, "shift_against_O_pm_per_MV_per_cm": 0.52}, "Zr": {"coordination": 6.6, "bond_A": 2.135, "bader_charge_e": 2.68, "mean_born_charge_e": 5.26, "shift_against_O_pm_per_MV_per_cm": 0.55}, "Mg": {"coordination": 6.3, "bond_A": 2.159, "bader_charge_e": 1.78, "mean_born_charge_e": 2.4, "shift_against_O_pm_per_MV_per_cm": 0.76}, "O": {"coordination": 3.4, "bond_A": 2.126, "bader_charge_e": -1.35, "mean_born_charge_e": -2.6}}, "largest_shear_stress_that_the_held_shape_leaves_GPa": 0.3, "effective_polar_frequency_per_cm": 345, "ions'_part_of_the_permittivity_33": {"linear": 15.0, "between fields of ±1 MV/cm": 15.0}}}}, "changes": {"from": "Hf0.5Zr0.5O2, stress-free", "the polar phase's mean static permittivity": {"r²SCAN+rVV10": 0.4, "r²SCAN": 0.6, "PBEsol": 0.5, "LDA": 0.4, "HSE06": 0.5, "methods_agree_on_the_sign": "yes"}, "the polar phase's e33, in C/m²": {"r²SCAN+rVV10": -0.01, "r²SCAN": -0.04, "PBEsol": 0.0, "LDA": 0.0, "HSE06": -0.04, "methods_agree_on_the_sign": "too close to tell"}, "the polar phase's d33 with its plane clamped, in pm/V": {"r²SCAN+rVV10": -0.09, "r²SCAN": -0.14, "PBEsol": -0.07, "LDA": -0.05, "HSE06": -0.16, "methods_agree_on_the_sign": "too close to tell"}, "the tetragonal phase's mean static permittivity": {"r²SCAN+rVV10": -14.6, "r²SCAN": -3.4, "PBEsol": -23.4, "LDA": 10.2, "HSE06": -23.6, "methods_agree_on_the_sign": "no"}, "the monoclinic phase's mean static permittivity": {"r²SCAN+rVV10": 0.5, "r²SCAN": 0.5, "PBEsol": 0.5, "LDA": 0.4, "HSE06": 0.5, "methods_agree_on_the_sign": "yes"}}, "r²SCAN+rVV10_structure_of_the_polar_phase": {"cell_A": [[10.485, 0.0, 0.0], [0.0, 10.049, 0.0], [0.0, 0.0, 10.107]], "fractional_positions": {"Ta": "0.9825 0.9912 0.9995; 0.4849 0.4890 0.5043", "Hf": "0.9840 0.9907 0.4996; 0.0181 0.7577 0.2494; 0.9808 0.4907 0.5035; 0.0123 0.2620 0.7517; 0.7365 0.7566 0.4972; 0.7341 0.2632 0.5075; 0.5174 0.7559 0.7515; 0.5170 0.7574 0.2498; 0.4850 0.4891 0.9993; 0.5180 0.2612 0.7515; 0.2672 0.9907 0.2505; 0.2345 0.7585 0.0019; 0.2348 0.7596 0.5007; 0.2354 0.2578 0.9978", "Zr": "0.0128 0.7553 0.7505; 0.9816 0.4909 0.9972; 0.0145 0.2598 0.2529; 0.7645 0.9912 0.7484; 0.7648 0.9930 0.2482; 0.7318 0.7504 0.9918; 0.7674 0.4928 0.2531; 0.7361 0.2647 0.9962; 0.4854 0.9914 0.0008; 0.4858 0.9899 0.5013; 0.5175 0.2581 0.2512; 0.2656 0.9924 0.7509; 0.2640 0.4931 0.7513; 0.2658 0.4909 0.2506; 0.2319 0.2571 0.5010", "Mg": "0.7680 0.4979 0.7402", "O": "0.8668 0.8603 0.8769; 0.8839 0.8546 0.6227; 0.8670 0.8536 0.3718; 0.8930 0.8619 0.1209; 0.9332 0.5929 0.8236; 0.8185 0.5915 0.5590; 0.9389 0.5883 0.3181; 0.8180 0.5912 0.0745; 0.8734 0.3495 0.8774; 0.8813 0.3532 0.6251; 0.8663 0.3543 0.3772; 0.8833 0.3542 0.1269; 0.9384 0.0858 0.8249; 0.8170 0.0894 0.5684; 0.9357 0.0875 0.3179; 0.8207 0.0859 0.0613; 0.6142 0.8962 0.8722; 0.6335 0.8874 0.6234; 0.6166 0.8952 0.3727; 0.6360 0.8898 0.1230; 0.6799 0.6608 0.8181; 0.5621 0.6527 0.5620; 0.6854 0.6633 0.3166; 0.5636 0.6579 0.0707; 0.6110 0.3871 0.8806; 0.6246 0.4012 0.6239; 0.6134 0.3986 0.3815; 0.6339 0.3964 0.1283; 0.6857 0.1611 0.8152; 0.5684 0.1596 0.5714; 0.6871 0.1636 0.3219; 0.5712 0.1566 0.0737; 0.3657 0.8542 0.8752; 0.3833 0.8514 0.6243; 0.3676 0.8539 0.3745; 0.3826 0.8544 0.1261; 0.4327 0.5882 0.8192; 0.3212 0.5851 0.5626; 0.4397 0.5860 0.3266; 0.3165 0.5893 0.0703; 0.3643 0.3544 0.8737; 0.3865 0.3590 0.6230; 0.3695 0.3578 0.3789; 0.3847 0.3539 0.1242; 0.4340 0.0914 0.8202; 0.3176 0.0895 0.5696; 0.4338 0.0889 0.3192; 0.3157 0.0901 0.0703; 0.1110 0.8972 0.8803; 0.1339 0.8951 0.6248; 0.1183 0.8940 0.3752; 0.1322 0.8993 0.1230; 0.1862 0.6643 0.8202; 0.0720 0.6572 0.5705; 0.1880 0.6632 0.3174; 0.0691 0.6602 0.0713; 0.1184 0.3956 0.8748; 0.1317 0.3931 0.6261; 0.1165 0.3957 0.3760; 0.1348 0.3870 0.1247; 0.1837 0.1621 0.8177; 0.0650 0.1587 0.5690; 0.1847 0.1606 0.3177; 0.0634 0.1505 0.0627"}}, "notes_on_the_results": {"doubts": ["In r²SCAN+rVV10, PBEsol and HSE06 the tetragonal cell has distorted with the cell's own period, and only 55 to 66% of the Hf and Zr that could have eight bonds keep them. That can halve its permittivity. The other methods are in a less distorted form.", "The methods disagree widely on the tetragonal phase's mean static permittivity: from 39.3 to 73.9.", "The tetragonal phase's atoms moved further after its cell was relaxed, which leaves a stress of 0.9 GPa in r²SCAN+rVV10."]}, "run_times": ["one phase's search with PET-MAD, and its r²SCAN+rVV10 relaxations in our DFT code, 6 runs (96 atoms): 161 to 1,110 s each on 8 vCPUs (AMD EPYC, Intel Xeon).", "r²SCAN+rVV10 relaxations and responses to fields and strains, for 3 phases, in our DFT code (96 atoms): 5,509 s on 16 vCPUs (Intel Xeon).", "the phases relaxed again in r²SCAN, in our DFT code, with steps from PET-MAD (96 atoms): 237 s on 8 vCPUs (Intel Xeon).", "r²SCAN relaxations and responses to fields and strains, for 3 phases, in our DFT code (96 atoms): 2,150 s on 16 vCPUs (AMD EPYC).", "the phases relaxed again in PBEsol, in our DFT code, with steps from PET-MAD (96 atoms): 194 s on 8 vCPUs (Intel Xeon).", "PBEsol relaxations and responses to fields and strains, for 3 phases, in our DFT code (96 atoms): 2,200 s on 16 vCPUs (Intel Xeon).", "the phases relaxed again in LDA, in our DFT code, with steps from PET-MAD (96 atoms): 195 s on 8 vCPUs (AMD EPYC).", "LDA relaxations and responses to fields and strains, for 3 phases, in our DFT code (96 atoms): 1,678 s on 16 vCPUs (Intel Xeon).", "HSE06 relaxations and responses to fields and strains, for 3 phases, in our DFT code (96 atoms): 479 s on one H100."]}